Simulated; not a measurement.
{"formula": "PtS2", "space_group": "P-3m1", "property": "an insulator's gap by self-consistent GW, the same whatever the starting functional", "method": {"name": "QSGW, starting from the crystal as relaxed in r²SCAN+rVV10", "program": "VASP 6.6.1; our DFT code", "as_run": ["QSGW, by VASP on top of our DFT code's G₀W₀, on the structure that r²SCAN+rVV10 relaxed in our DFT code, without spin–orbit coupling or phonons. Starting from HSE06, the levels and orbitals are iterated in both G and the screening."], "by_quantity": ["band gap, least direct gap: QSGW"], "in_general": "Quasiparticle self-consistent GW iterates the levels and orbitals until they reproduce themselves, so it doesn't depend on the starting functional. Its screening lacks the attraction between electrons and holes and is too weak, so its gaps were 0.55 eV wider than measured ones on average over 154 crystals (Großmann and colleagues, 2025). Spin–orbit coupling and phonons, which both narrow gaps, are left out. Our DFT code calculates the first step and VASP the further cycles. Our own scripts extrapolate the first step in plane waves and k-points, add the cycles' change, corrected for their coarse mesh, and interpolate onto denser bands."}, "notes": ["QSGW, by VASP on top of our DFT code's G₀W₀, on the structure that r²SCAN+rVV10 relaxed in our DFT code, without spin–orbit coupling or phonons. Starting from HSE06, the levels and orbitals are iterated in both G and the screening.", "Spin–orbit coupling on Pt can narrow the gap by tenths of an eV or more where its p or d states form a band edge, above all a degenerate one."], "structure": {"cell": {"a": 3.552, "c": 5.127}, "sites": [["Pt", "1a", 0, 0, 0], ["S", "2d", "1/3", "2/3", 0.2391]], "relaxed_in": "r²SCAN+rVV10", "starting_structure": "a measured one from the Crystallography Open Database"}, "values": {"band_gap_by_QSGW_in_eV": 1.21, "least_direct_gap_by_QSGW_in_eV": 1.58}, "notes_on_the_results": {"notes": ["Band gap by QSGW: 1.21 eV, indirect, from Γ to a point near k = (0.01, 0.28, 0.3). The least direct gap is 1.58 eV, at a point near k = (0, 0.26, 0.28). Here k is in the reciprocal axes of the conventional cell.", "Between the two edge states HSE06 gives a gap of 1.22 eV, one step of GW from it gives 1.32 and QSGW gives 1.21."], "on_the_method": {"caveats": ["The numerical error is about ±0.12 eV, its largest part from the first step's extrapolations."], "uncertainty_of_the_calculation": {"band gap": "0.12 eV"}}}, "run_times": {"this_calculation": ["Our DFT code, G₀W₀@HSE06 quasiparticle energies with their ground state (3 atoms, 144 k-points, 142 bands, 100 eV screening cutoff): 2.2 min on 4 vCPUs (Intel Xeon).", "Our DFT code, G₀W₀@HSE06 quasiparticle energies with their ground state (3 atoms, 288 k-points, 142 bands, 100 eV screening cutoff): 7.1 min on 16 vCPUs (Intel Xeon).", "Our DFT code, G₀W₀@r²SCAN quasiparticle energies with their ground state, 3 runs (3 atoms, 9 k-points): from 3 s (142 bands, 100 eV screening cutoff) to 95 s (1,033 bands, 400 eV screening cutoff) on 4 vCPUs (Intel Xeon), summing to 2.5 min.", "Our DFT code, G₀W₀@r²SCAN quasiparticle energies with their ground state (3 atoms, 9 k-points, 1,885 bands, 600 eV screening cutoff): 3.0 min on 16 vCPUs (Intel Xeon).", "Our DFT code, r²SCAN+rVV10 single point with band energies (3 atoms, 450 k-points, bands at 45 k-points): 9 s on 4 vCPUs (Intel Xeon)."]}}